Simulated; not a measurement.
{"what": "The least recoil energy that knocks SiF(NH₂) off a surface, as in sputtering and in the ion step of plasma atomic layer etching", "surface": "β-Si₃N₄(0001) with 6.0 NH₂ and 6.0 NH per nm², then modified (added HF: 1 in the cell, or 0.7 per nm²)", "kick": "It's given to the group SiF(NH₂), led by its Si, along the outward normal. All its atoms get the same velocity, whereas a real collision usually hits one. Of a recoil of the Si alone, only 45% would be the motion of the group as a whole, so its threshold could be quite different.", "series": "Other records change the material, its ending, the modifier, its coverage, the kicked atoms or the angle.", "method": "Born–Oppenheimer molecular dynamics in plane-wave PAW DFT, with r²SCAN in VASP, a cutoff of 400 eV and no dipole correction. It has Γ alone, Gaussian smearing of 0.08 eV, whose free energy it follows, and the PAW files F, H, N and Si.", "search": "The kicked atoms are given one common velocity, and the rest start still, at 0 K. Velocity Verlet moves them on VASP's forces, with no thermostat and a time step that keeps each move under about 0.1 Å. As bonds stretch, the electrons are solved again from spin-polarised starts, and a lower state is taken. A trial near the threshold then goes back to about where that state became the lower. The energy that it still gains is added to the outward motion of the kicked atoms and their ligands. A trial ends once the leading atom has turned back, or has come clear, with whatever it carries, by 2.5 Å more than the covalent radii's sum and at least 4 Å, or by 0.8 Å less once it's over the whole slab and pulled by under 0.2 eV/Å. One that does neither in 1.6 ps or 700 steps, or that nears the slab's next image, counts as not leaving. One that is clear counts as leaving if it has energy to spare. That is its kinetic energy along the normal, less the binding that remains and the numerical drift of the total energy, of which a hot molecule, or one with atoms that weren't kicked, is charged only its rise's share. The binding comes from the slab and the fragment calculated apart, each neutral and as it stands. Kicks are tried until one that takes it off and one that doesn't lie within 6%. That assumes that a stronger kick never does less, which can fail where the atom runs into others or can take them with it. Where that seemed likely, a weaker kick was tried too.", "limits": "This is one site and one direction, and counts only the first flight. What leaves is taken to be neutral, and the electrons stay in their lowest state that was found. Their total spin is free to change, which a real flight may be too quick for, and would then cost more. There are no vibrations, which would spread the threshold, and no spin–orbit coupling, which would lower it for a heavy open-shell atom. It isn't the ion energy at which sputtering begins, since an ion passes on only part of its energy, and that has to be turned outwards.", "check_against_measurements": "Three thresholds in r²SCAN were checked against electron-beam damage. A threshold's largest part is the energy to free an atom, which was checked by 24 elements' cohesive energies, without zero-point or spin–orbit terms. In r²SCAN those are a mean of 0.36 eV (6%) off, and the differences between elements 0.51 eV (25%), of which 94% have the right sign. The three thresholds meet the marks that were set beforehand, and those differences miss theirs, of 20%. Neither check has a surface of this sort, so it's unchecked.", "slab": "FH₄₆N₆₉Si₄₅, over 150 Å². The slab was cut from the bulk crystal, with five atomic planes. Its lowest layers are held at the bulk's places, and their cut bonds are capped with H. Its top was annealed with the learned potential PET-MAD-S 1.6, and r²SCAN+rVV10 then chose among several forms. Of the surface before its modification: The crystal's own narrow channels run straight through the slab, to its held back. The modified layer is the lowest, in r²SCAN+rVV10 in our DFT code, of those that learned potentials proposed after 4,052 trial structures. A plasma leaves a layer that is less ordered, and often thicker. Its lattice is r²SCAN+rVV10's, from our DFT code. Its free atoms were relaxed in r²SCAN in VASP, to a largest force of 0.03 eV/Å.", "threshold_in_r²SCAN": {"eV": 13.0, "between_eV": [12.97, 13.35], "found": "where the spare energy vanishes, by interpolation", "the_Si_leaves_just_above_it_as": "SiF(NH)(NH₂)", "note": "After a kick of 12.97 eV, SiF(NH)(NH₂) comes clear, but too slowly along the normal to get away. It then still has 1.1 eV of sideways motion, and wasn't followed further, so it might bounce off, and a kick under this threshold remove it in the end."}, "the_kicked_atoms": {"about": "In r²SCAN, before the kick. Bonds are judged by distance, up to 1.25 times the covalent radii's sum, but none is counted between a compound's cations, and only one for an H on a non-metal. Bader's charges scatter by about 0.1 e between like atoms.", "kicked_mass_Da": 63.1, "depth_of_the_Si_under_the_highest_atom_Å": 1.57, "bonds_to_the_rest_Å": {"Si–N": [1.69, 1.71]}, "bonds_within_the_group_Å": {"Si–N": [1.7], "Si–F": [1.62], "N–H": [1.01, 1.02]}, "Bader_charges_e": {"the_kicked_Si": 3.12, "the_whole_group": 1.5, "mean_of_the_atoms_that_hold_it": {"N": -2.0}}, "the_slab's_gap_on_these_k_points_eV": 4.13}, "frozen_removal_energy": {"about": "The energy to take the kicked atoms far away with every atom frozen, theirs and the slab's, as single points on the r²SCAN structure. The slab and the free atoms are each neutral, and each the lowest that a few starting spins led to. The other methods start from r²SCAN's electronic states, and only rVV10 has long-range dispersion. Nothing relaxes, so it's more than a desorption energy.", "eV": {"r²SCAN": 8.57, "r²SCAN+rVV10": 8.86, "PBEsol": 8.73, "RPBE": 7.43, "HSE06": 8.52}, "the_methods": "agree that it costs energy", "spread_eV": 1.43, "spread_%_of_r²SCAN's": 16.7, "moments_in_r²SCAN_μB": {"free SiF(NH₂)": 0, "the slab that is left": 2.0}}, "trials_in_r²SCAN": [{"kick_eV": 12.29, "outcome": "the Si turned back", "after_fs": 144, "steps_calculated": 98, "highest_rise_of_the_group's_centre_Å": 2.16, "gained_by_changes_of_spin_state_eV": 0.02, "drift_of_the_total_energy_%_of_the_kick": 1.8}, {"kick_eV": 12.97, "outcome": "SiF(NH)(NH₂) comes clear, but would fall back", "after_fs": 364, "steps_calculated": 254, "highest_rise_of_the_group's_centre_Å": 3.83, "binding_that_remains_eV": 0.03, "spare_eV": -0.01, "drift_of_the_total_energy_%_of_the_kick": 4.3}, {"kick_eV": 13.35, "outcome": "SiF(NH)(NH₂) leaves", "after_fs": 265, "steps_calculated": 191, "highest_rise_of_the_group's_centre_Å": 4.19, "binding_that_remains_eV": 0.02, "spare_eV": 0.28, "drift_of_the_total_energy_%_of_the_kick": 3.2}, {"kick_eV": 14.08, "outcome": "SiF(NH)(NH₂) leaves", "after_fs": 150, "steps_calculated": 122, "highest_rise_of_the_group's_centre_Å": 3.85, "kinetic_energy_along_the_normal_eV": 1.23, "binding_that_remains_eV": 0.13, "spare_eV": 1.0, "drift_of_the_total_energy_%_of_the_kick": 2.0}, {"kick_eV": 15.36, "outcome": "SiF(NH)(NH₂) leaves", "after_fs": 99, "steps_calculated": 72, "highest_rise_of_the_group's_centre_Å": 3.58, "kinetic_energy_along_the_normal_eV": 2.77, "binding_that_remains_eV": 0.15, "spare_eV": 2.52, "drift_of_the_total_energy_%_of_the_kick": 1.1}], "the_slowest_flight_that_left": {"about": "In r²SCAN, after the kick of 13.35 eV. The rise, the kinetic energy and the pull are along the normal, for the centre of mass of the kicked atoms with any ligands that hung on them, less any that have broken away. Their moment is that within the PAW spheres, which hold only part of it.", "columns": ["fs", "rise_Å", "kinetic_energy_eV", "the_cell's_potential_energy_eV", "pull_back_eV_per_Å", "moment_μB"], "rows": [[8.34, 0.51, 11.03, 2.01, 6.83, 0.0], [17.97, 1.02, 7.33, 4.58, 7.39, 0.0], [30.47, 1.53, 3.7, 7.06, 6.7, 0.0], [49.58, 2.02, 1.33, 9.45, 2.46, 0.0], [79.58, 2.5, 0.57, 9.49, 0.53, 0.0], [126.02, 3.01, 0.27, 7.68, 1.93, 0.0], [184.28, 3.51, 0.43, 8.05, 0.53, 0.0], [237.38, 4.01, 0.15, 8.5, 0.94, 0.0]], "hardest_pull_eV_per_Å": 7.47, "at_a_rise_of_Å": 0.96, "as_SiF(NH)(NH₂)_comes_clear": {"angle_from_the_normal_deg": 59, "kinetic_energy_of_its_sideways_motion_eV": 1.13, "kinetic_energy_of_its_rotation_and_vibration_eV": 0.57, "kinetic_energy_of_the_slab_eV": 2.32, "largest_move_of_an_atom_of_the_slab_Å": 2.27}}, "tests_of_the_method": {"The frozen removal energy in r²SCAN on a shifted 2×2 mesh": {"eV": 8.56, "difference_eV": 0.0, "difference_%": 0.0}, "The frozen removal energy in r²SCAN with harder or semicore PAW files at 600 eV": {"eV": 8.59, "difference_eV": 0.02, "difference_%": 0.3}}, "structure": {"about": "In Å, with atoms counted from 0.", "cell": [[13.158, 0.0, 0.0], [-6.579, 11.395, 0.0], [0.0, 0.0, 24.1]], "symbols": ["Si", "Si", "Si", "Si", "Si", "Si", "Si", "Si", "Si", "N", "N", "N", "N", "N", "N", "N", "N", "N", "N", "N", "N", "Si", "Si", "Si", "Si", "Si", "Si", "Si", "Si", "Si", "N", "N", "N", "N", "N", "N", "N", "N", "N", "N", "N", "N", "H", "H", "H", "H", "H", "H", "H", "H", "H", "H", "H", "H", "H", "H", "H", "H", "H", "H", "Si", "Si", "Si", "Si", "Si", "Si", "Si", "Si", "Si", "N", "N", "N", "N", "N", "N", "N", "N", "N", "N", "N", "N", "Si", "Si", "Si", "Si", "Si", "Si", "Si", "Si", "Si", "N", "N", "N", "N", "N", "N", "N", "N", "N", "N", "N", "N", "Si", "Si", "Si", "Si", "Si", "Si", "Si", "Si", "Si", "N", "N", "N", "N", "N", "N", "N", "N", "N", "N", "N", "N", "H", "H", "H", "H", "H", "N", "N", "N", "H", "H", "H", "H", "N", "N", "N", "H", "H", "H", "N", "N", "N", "H", "H", "H", "H", "F", "H", "H", "H", "H", "H", "H", "H", "H", "H", "H", "H", "H"], "positions": [[1.52, 2.207, 3.197], [1.52, 9.804, 3.197], [8.099, 6.006, 3.197], [3.908, 4.011, 3.197], [10.487, 0.212, 3.197], [-2.672, 7.809, 3.197], [1.152, 5.177, 3.197], [7.731, 1.378, 3.197], [7.731, 8.975, 3.197], [2.193, 3.798, 3.197], [8.772, 0.0, 3.197], [-4.386, 7.597, 3.197], [-0.203, 9.989, 3.197], [6.376, 6.19, 3.197], [-0.203, 2.392, 3.197], [4.609, 2.426, 3.197], [4.609, 10.023, 3.197], [-1.97, 6.225, 3.197], [-4.406, 10.375, 3.197], [2.173, 6.577, 3.197], [8.752, 2.779, 3.197], [5.059, 1.591, 4.649], [5.059, 9.188, 4.649], [-1.52, 5.39, 4.649], [-3.908, 11.183, 4.649], [2.672, 7.384, 4.649], [9.251, 3.586, 4.649], [-1.152, 10.017, 4.649], [5.427, 6.218, 4.649], [-1.152, 2.42, 4.649], [4.386, 0.0, 4.649], [4.386, 7.597, 4.649], [-2.193, 3.798, 4.649], [0.203, 5.205, 4.649], [6.782, 1.406, 4.649], [6.782, 9.003, 4.649], [1.97, 1.372, 4.649], [1.97, 8.969, 4.649], [8.549, 5.171, 4.649], [4.406, 4.818, 4.649], [10.985, 1.02, 4.649], [-2.173, 8.617, 4.649], [4.546, 1.866, 2.36], [4.546, 9.463, 2.36], [-2.033, 5.664, 2.36], [-3.89, 10.602, 2.359], [2.69, 6.803, 2.359], [9.268, 3.005, 2.359], [-0.657, 10.323, 2.36], [5.922, 6.525, 2.36], [-0.657, 2.727, 2.36], [1.971, 1.461, 2.0], [1.971, 9.058, 2.0], [8.55, 5.26, 2.0], [4.328, 4.775, 2.0], [10.907, 0.976, 2.0], [-2.251, 8.573, 2.0], [0.28, 5.159, 2.0], [6.859, 1.361, 2.0], [6.859, 8.958, 2.0], [1.507, 2.222, 6.085], [1.506, 9.807, 6.101], [8.083, 6.004, 6.103], [3.919, 4.001, 6.115], [10.482, 0.198, 6.093], [-2.662, 7.79, 6.104], [1.156, 5.192, 6.123], [7.737, 1.395, 6.103], [7.739, 8.981, 6.102], [2.197, 3.804, 6.145], [8.764, 0.003, 6.119], [-4.385, 7.592, 6.127], [-0.219, 9.979, 6.095], [6.358, 6.183, 6.094], [-0.224, 2.384, 6.113], [4.634, 2.418, 6.098], [4.621, 10.015, 6.091], [-1.949, 6.208, 6.102], [-4.396, 10.378, 6.094], [2.174, 6.598, 6.093], [8.753, 2.801, 6.098], [5.081, 1.577, 7.553], [5.082, 9.189, 7.552], [-1.488, 5.381, 7.571], [-3.887, 11.175, 7.548], [2.676, 7.417, 7.542], [9.242, 3.61, 7.56], [-1.15, 9.988, 7.561], [5.415, 6.207, 7.557], [-1.188, 2.398, 7.57], [4.408, -0.017, 7.661], [4.396, 7.605, 7.629], [-2.196, 3.797, 7.659], [0.23, 5.209, 7.593], [6.8, 1.421, 7.566], [6.804, 9.034, 7.562], [2.046, 1.362, 7.46], [1.964, 8.991, 7.555], [8.531, 5.183, 7.562], [4.413, 4.796, 7.58], [10.946, 1.005, 7.546], [-2.172, 8.597, 7.559], [-0.593, 1.782, 10.528], [1.543, 9.792, 9.034], [8.119, 6.029, 9.02], [3.937, 4.053, 9.082], [10.458, 0.218, 9.009], [-2.682, 7.826, 9.026], [1.142, 5.222, 9.103], [7.719, 1.366, 9.033], [7.722, 8.982, 9.033], [2.244, 3.931, 9.35], [8.761, -0.002, 9.209], [-4.385, 7.621, 9.186], [-0.15, 9.99, 8.945], [6.431, 6.24, 8.924], [-0.195, 2.275, 8.965], [4.502, 2.438, 8.915], [4.562, 10.052, 8.931], [-2.038, 6.25, 8.935], [-4.419, 10.372, 8.972], [2.189, 6.556, 8.913], [8.739, 2.735, 8.943], [4.298, 1.813, 9.692], [2.899, 6.594, 9.644], [9.476, 2.746, 9.647], [-0.515, 10.641, 9.641], [0.718, 1.911, 8.665], [0.766, 0.943, 11.112], [2.094, 8.968, 10.448], [8.657, 5.202, 10.439], [0.909, 0.762, 12.096], [2.105, 9.533, 11.29], [8.651, 5.75, 11.291], [1.74, 8.037, 10.637], [4.521, 4.84, 10.485], [11.009, 1.099, 10.392], [-2.236, 8.72, 10.438], [3.945, 4.819, 11.315], [10.436, 1.0, 11.223], [-1.249, 8.888, 10.593], [0.266, 5.436, 10.553], [6.714, 1.328, 10.441], [6.727, 8.898, 10.442], [0.022, 4.626, 11.109], [7.184, 1.008, 11.281], [-0.53, 6.061, 10.493], [6.14, 2.14, 10.64], [-0.802, 2.925, 11.656], [1.927, 3.108, 9.851], [2.522, 2.006, 8.094], [6.068, 6.884, 9.628], [-3.651, 10.299, 9.646], [-2.687, 8.399, 11.288], [7.231, 8.648, 11.287], [-2.427, 5.618, 9.637], [6.092, 9.667, 10.62], [8.325, 4.26, 10.6], [1.189, 0.228, 10.521], [4.185, 9.413, 9.634], [5.486, 5.083, 10.648]], "held_atoms": [0, 1, 2, 3, 4, 5, 6, 7, 8, 9, 10, 11, 12, 13, 14, 15, 16, 17, 18, 19, 20, 21, 22, 23, 24, 25, 26, 27, 28, 29, 30, 31, 32, 33, 34, 35, 36, 37, 38, 39, 40, 41, 42, 43, 44, 45, 46, 47, 48, 49, 50, 51, 52, 53, 54, 55, 56, 57, 58, 59], "kicked_atoms": [102, 128, 131, 158, 148], "direction_of_the_kick": [0, 0, 1], "moves_of_over_0.2_Å_by_the_end_of_the_trial_at_13.35_eV": {"Si 89": [-0.21, -0.11, 0.1], "N 100": [-0.11, -0.09, -0.14], "Si 102": [-3.19, -1.91, 4.41], "Si 103": [0.06, 0.12, 0.15], "N 112": [0.16, 0.08, 0.15], "N 116": [-1.29, -0.74, 0.5], "H 127": [-1.59, -0.32, 1.6], "N 128": [-3.6, -0.15, 4.84], "N 130": [-0.29, 0.1, 0.2], "H 131": [-3.38, 0.97, 3.73], "H 132": [-0.12, -0.2, 0.12], "H 133": [-0.49, 0.2, 0.1], "N 136": [-2.06, -2.75, 4.93], "H 139": [-1.9, -3.32, 3.44], "H 140": [-0.16, 0.1, 0.09], "N 141": [-0.28, -0.42, -0.12], "N 143": [0.18, -0.26, 0.23], "H 144": [0.38, -0.07, 0.12], "H 145": [-0.15, 0.32, 0.14], "H 146": [-0.14, -0.33, 0.24], "H 147": [-0.18, -0.04, -0.25], "F 148": [-4.26, -2.16, 3.32], "H 150": [-0.35, -0.03, 0.15], "H 153": [-0.32, 0.36, -0.14], "H 154": [0.34, -0.18, 0.14], "H 156": [0.09, -0.42, 0.4], "H 157": [-0.47, 0.18, 0.19], "H 158": [-3.13, 0.09, 5.59], "H 160": [0.15, -0.29, -0.06]}}, "run_times": ["r²SCAN relaxation in VASP (161 atoms): 715 s on 32 vCPUs (AMD EPYC).", "single point in VASP (r²SCAN), 10 runs (154 to 161 atoms): 105 to 977 s each on 32 vCPUs (AMD EPYC, Intel Xeon).", "single points of a free atom or molecule in VASP, in several spin states (r²SCAN), 6 runs (5 to 7 atoms): 49 to 119 s each on 16 vCPUs (AMD EPYC, Intel Xeon).", "a leg of a r²SCAN trajectory in VASP, 13 runs (161 atoms): 281 to 4,808 s each on 32 vCPUs (AMD EPYC, Intel Xeon).", "single points in VASP (r²SCAN, r²SCAN+rVV10, PBEsol, RPBE), 2 runs (156 to 161 atoms): 216 to 448 s each on 32 vCPUs (AMD EPYC).", "single points of a free atom or molecule in VASP, in several spin states (r²SCAN, r²SCAN+rVV10, PBEsol, RPBE) (5 atoms): 80 s on 16 vCPUs (AMD EPYC).", "r²SCAN single point in VASP, with Bader's charges by critic2 (161 atoms): 114 s on 32 vCPUs (AMD EPYC).", "single points in VASP (r²SCAN, HSE06), 2 runs (156 to 161 atoms): 812 to 1,197 s each on 32 vCPUs (AMD EPYC).", "single points of a free atom or molecule in VASP, in several spin states (r²SCAN, HSE06) (5 atoms): 70 s on 16 vCPUs (AMD EPYC)."]}